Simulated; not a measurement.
{"formula": "PbSe", "space_group": "Fm-3m", "property": "point defect", "of": {"defect": "La on Pb's site"}, "method": {"name": "HSE06 supercell at one k-point, with the atoms relaxed from where r²SCAN+rVV10 left them after a search in PBEsol, and corrected for its size, with r²SCAN+rVV10's changes of energy in a larger supercell of 128 atoms", "program": "VASP 6.6.1, with our DFT code for the band gap and the permittivities, and pydefect 0.10.1 for the correction", "known_error": "Twenty donors' levels were 0.13 eV from measured ones on average, but the eight deeper than 0.1 eV were 0.3 off and the worst 1.2; those tests had no larger supercell and no relaxation in the hybrid."}, "notes": ["Charges from +1 to −1 were calculated, in a supercell of 54 atoms whose images lie 13.0 Å apart. There, at one mean-value k-point, away from Γ, VASP relaxed seven defect structures with PBEsol, and then, with r²SCAN+rVV10, the best at each charge that the defect held. A relaxation stops, often at its first step in the second functional, once it is predicted to gain under 4 meV more in the first or 8 meV in the second, and that gain is counted. One that runs out of steps may have up to 50 meV left. The size correction (after Kumagai and Oba) uses a static permittivity of over 200.", "Where La has a partly filled d or f shell, its levels are less sure, since its starting structures and spins are r²SCAN's, and a hybrid too can misplace such a shell.", "A DX centre isn't ruled out, since the search has missed that deep state of charge −1 in other such donors. Only the nearest neighbours are listed, so longer bonds may be left out.", "A shallow level's depth isn't the hybrid's own, since the model takes its mass and permittivity from the study in r²SCAN.", "The remaining notes are on the crystal's structure and ground state.", "Without spin–orbit coupling, the gap in r²SCAN+rVV10 of a compound of Pb, Bi or Po can be far wider than the real one, as it is in PbTe and Bi₂Te₃.", "With spin–orbit coupling a gap in r²SCAN+rVV10 is usually too narrow, so it needn't be nearer the real one than the gap without."], "caution": "Some of these results are doubtful; see the notes after them.", "structure": {"cell": {"a": 6.14}, "sites": [["Pb", "4a", 0, 0, 0], ["Se", "4b", 0.5, 0.5, 0.5]], "relaxed_in": "r²SCAN+rVV10", "starting_structure": "a measured one from the Crystallography Open Database"}, "values": {"host_band_gap_eV": 0.72, "stable_charges": [1, 0], "further_charges_may_be_stable": true, "transition_levels": [{"charges": "+1/0", "above_valence_band_eV": 0.72, "below_conduction_band_eV": 0.0, "kind": "shallow donor"}]}, "ground_state": {"method": "r²SCAN+rVV10", "program": "our DFT code", "energy_above_hull_meV_per_atom": 0, "magnetic_order": "none"}, "notes_on_the_results": {"notes": ["VASP then relaxed the perfect cell and two of the defect's structures in HSE06, on the same lattice but without dispersion forces. The perfect cell's atoms hardly moved. The valence-band top is the perfect cell's highest level, moved by r²SCAN's step from its k-point to the true top, and the gap of 0.7 eV is HSE06's by our DFT code. Spin–orbit coupling is left out, and may narrow that gap by up to about 1 eV.", "With r²SCAN+rVV10, VASP also relaxed the states that are stable or nearly so in a larger supercell, of 128 atoms whose images lie 17.4 Å apart, and corrected them likewise. That changed their energies by +0.16 eV at +1. HSE06 wasn't run in that cell, and its energies at those charges are given the same changes.", "As the Fermi level rises through the gap, the defect's charge goes from +1 to 0. (+1/0) is shallow: no deeper state of its electron was found, and a hydrogen-like model with a calculated band mass of 0.17 free-electron masses binds it by under 0.01 eV. No negative state was found to be stable in the gap.", "Counting from the valence-band top, the study from r²SCAN+rVV10's energies, in the same gap, has (+1/0) shallow, under 0.01 eV from the conduction-band bottom by a hydrogen-like model.", "At a charge of +1, it has 6 Se at 3.00 Å, where Pb had 6 Se at 3.07 Å.", "In HSE06 some of the charge is in a band at a charge of 0, so that state is left out.", "The defect's own relaxation in HSE06 gained 0.00 eV at +1.", "These further numbers aren't settled. A state at a charge of 0 isn't counted, since some of the charge is in a band. If it is counted, then by HSE06's own states, at +1 and 0, (+1/0) lies 0.18 eV inside the conduction band. The energy of so spread an electron depends on the cell. At its one k-point, the perfect crystal's lowest empty level lies 0.42 eV above the conduction-band bottom, and the electron gains up to 0.08 eV by exchange with itself.", "The remaining notes are on the crystal's structure and ground state.", "An estimate puts this formula's other structure higher. It rests on a stored DFT result in our DFT code's r²SCAN+rVV10."]}, "run_times": {"this_property": ["Our DFT code, r²SCAN single point, 2 runs (2 atoms): 3 s (6×6×6 k-mesh) and 5 s (9×9×9 k-mesh) on 4 vCPUs.", "Our DFT code, r²SCAN single point with band energies, 3 runs (2 atoms, 7×7×7 k-mesh): from 3 s (bands at 3 k-points) to 5 s (bands at 4 k-points) on 4 vCPUs, summing to 13 s.", "Our DFT code, HSE06 single point (2 atoms, 6×6×6 k-mesh): 5 s on 16 vCPUs (AMD EPYC).", "Our DFT code, r²SCAN DFPT Γ-point phonons, permittivity and Born charges with their ground state (2 atoms, 9×9×9 k-mesh, 9×9×9 k-mesh for the density and further k-points of its own for the field's response): 30 s on 4 vCPUs (Intel Xeon).", "Our DFT code, r²SCAN DFPT Γ-point phonons with their ground state (2 atoms, 14×14×14 k-mesh): 6 s on 16 vCPUs (AMD EPYC).", "pydefect, finite-size charge corrections, 8 runs: 2 to 3 s each on 4 vCPUs, summing to 17 s.", "Its runs, timed or not, include those on the perfect crystal, and the semilocal search for the defect's structures."]}}